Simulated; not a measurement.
{"material": "amorphous B₅₅C₂₈N₁₇ at 2.530 g/cm³", "nominal_atomic_percent": {"B": 55.0, "C": 28.0, "N": 17.0}, "how_its_cells_were_made": "Learned potentials (NEPs) cooled 6 melts of about 100 atoms (starting temperature 3600 to 4200 K) at 7.9 to 140 K/ps, at the stated density. Of several coolings of each, the amorphous one of lowest energy was annealed by the learned potential PET-MAD. The amorphous ones were 6 from NEP89. VASP, in r²SCAN+rVV10 without spin, then relaxed each glass's atoms at 0 K. Springs hindered gas molecules from forming while it was hot. The density is an input. So fast a quench leaves far more dangling bonds than a real film has, and the composition may really crystallise or unmix.", "cell": "Number 1 of 6. One cell's values scatter about the glass's.", "atoms_in_the_cell": {"B": 55, "C": 28, "N": 17}, "structure": {"method": "A learned potential's quench, last relaxed in r²SCAN+rVV10 by our DFT code.", "cubic_cell_side_angstrom": 9.155, "positions_angstrom": {"B": [[6.42, 1.67, 1.37], [3.43, 5.85, 3.28], [1.64, 6.36, 8.83], [0.13, 8.83, 1.73], [3.6, 2.36, 1.64], [7.04, 8.75, 0.8], [2.58, 2.02, 8.18], [0.54, 5.19, 1.6], [3.88, 8.41, 3.12], [1.77, 3.82, 0.35], [7.45, 4.17, 7.5], [5.38, 7.1, 1.76], [9.11, 2.29, 4.21], [7.74, 7.49, 3.01], [1.16, 0.99, 7.93], [7.84, 2.2, 2.22], [1.91, 0.95, 0.29], [1.78, 4.79, 4.91], [7.3, 3.95, 2.24], [8.34, 6.87, 0.38], [4.3, 4.43, 5.26], [1.65, 1.34, 2.84], [2.13, 0.96, 5.13], [3.01, 7.42, 1.56], [8.98, 2.75, 8.24], [5.23, 4.45, 2.66], [1.14, 7.25, 3.89], [5.94, 2.19, 3.69], [6.7, 1.62, 8.17], [3.92, 4.17, 7.49], [4.24, 6.36, 8.85], [7.6, 3.64, 5.84], [0.21, 3.05, 6.56], [8.64, 8.17, 6.92], [5.74, 5.98, 6.72], [9.13, 9.01, 8.27], [1.81, 4.42, 7.21], [0.33, 8.86, 4.42], [2.31, 8.33, 4.73], [3.43, 1.69, 4.23], [7.38, 7.51, 5.6], [3.08, 6.41, 6.74], [5.96, 6.07, 4.09], [0.4, 6.22, 6.28], [0.34, 2.42, 1.53], [2.75, 2.45, 5.96], [6.21, 9.04, 3.1], [6.83, 6.25, 9.05], [4.75, 8.01, 5.33], [8.44, 5.45, 4.05], [5.26, 1.97, 5.96], [3.33, 8.94, 6.92], [7.72, 1.03, 5.9], [4.6, 0.59, 9.01], [5.68, 8.88, 6.99]], "C": [[2.57, 7.34, 3.13], [6.14, 0.71, 0.21], [7.34, 2.97, 8.58], [3.28, 7.74, 5.85], [8.51, 8.49, 0.44], [6.79, 1.25, 2.88], [8.61, 4.66, 2.64], [6.72, 4.26, 4.82], [3.09, 4.78, 2.11], [0.98, 0.96, 1.55], [8.98, 3.13, 2.92], [6.29, 3.69, 3.49], [2.63, 3.63, 8.24], [7.17, 5.74, 7.59], [3.4, 1.43, 0.35], [4.2, 3.17, 6.21], [4.89, 1.36, 4.56], [4.12, 3.86, 1.87], [7.06, 3.0, 0.97], [5.01, 8.97, 4.09], [1.6, 5.97, 7.28], [4.32, 5.71, 7.44], [0.66, 5.88, 4.73], [8.13, 6.68, 6.73], [2.32, 1.04, 6.77], [6.41, 1.12, 6.73], [5.66, 5.22, 5.3], [8.33, 8.84, 5.48]], "N": [[2.9, 6.75, 0.29], [4.25, 8.11, 1.78], [0.44, 6.17, 0.55], [2.96, 1.87, 2.88], [1.54, 3.61, 5.94], [0.5, 3.19, 0.32], [5.51, 6.5, 0.41], [4.46, 8.96, 7.8], [5.07, 6.0, 2.94], [0.89, 1.15, 4.13], [8.43, 2.38, 5.52], [6.65, 7.99, 2.12], [5.92, 7.65, 6.19], [3.16, 5.02, 4.57], [9.09, 8.07, 3.01], [1.89, 4.53, 1.61], [7.35, 6.62, 4.07]]}}, "density": {"method": "It's an input.", "g_per_cm3": 2.53}, "pressure": {"method": "The static pressure at that density, in r²SCAN+rVV10 by our DFT code.", "known_error": "It was within 1.5 GPa of VASP's in 19 films. It depends on the quench, and isn't a prediction of a deposited film's stress.", "gpa": 1.0}, "thermal_conductivity": {"method": "Calculated by the harmonic theory of Allen and Feldman, in r²SCAN+rVV10 without spin, by our plane-wave PAW DFT code. That relaxed the cell's atoms again at its volume, to 0.003 eV/Å, and found its force constants by perturbation theory, at 500 eV and the k-point (¼, ¼, ¼). They were interpolated to 4×4×4 wavevectors, with the long-ranged forces of the Born charges. A mode's diffusivity sums its couplings to the others by the heat flux, and we gave that sum's delta function a Gaussian's standard deviation of 2.4 meV, which is four spacings of the lower half of the modes. The modes have Bose–Einstein statistics, and the structure is frozen at every temperature. Anharmonicity, the long free paths of sound waves, any electrons' heat and a film's interfaces are left out.", "known_error": "It failed its check, and can read far too low. For 17 films of silicon nitride, silicon and carbon at room temperature, it gave a median 0.7 of the measured value, and 0.4 to 1.0 for eight in ten. It told them apart no better than one constant does. Hydrogenated silicon came out at a third of the measured value, and a bulk diamond-like carbon at under a tenth. Three carbon films read 0.8 to 1.5 at room temperature, and 0.4 to 0.9 at 100 K.", "cautions": ["Some of these results are doubtful; see the notes after them."], "at_300_k_w_per_m_k": 1.84, "along_x_y_and_z_at_300_k_w_per_m_k": [1.95, 1.54, 2.03], "by_temperature_w_per_m_k": {"100 K": 0.46, "150 K": 0.851, "200 K": 1.23, "250 K": 1.57, "300 K": 1.84, "400 K": 2.24, "500 K": 2.49, "600 K": 2.65}, "notes_on_the_results": {"cautions": ["In this cell, halving or doubling the Gaussian changes the value at 100 K by 30%."]}}, "dielectric_response": {"method": "Perturbation theory in r²SCAN+rVV10 by our DFT code, on a shifted 2×2×2 mesh, with the ions' part from the harmonic modes at Γ. One soft mode can dominate that part in a cell.", "known_error": "These weren't checked against measurements, and defect levels in a quenched cell's gap can inflate them. In 16 cells the electronic constant was a median 7% above that of a method in VASP, and the static one 11%.", "electronic_dielectric_constant": 9.14, "static_dielectric_constant": 14.0, "mean_born_charges_e": {"B": 1.61, "C": -1.71, "N": -2.41}}, "run_times": ["r²SCAN+rVV10 relaxation, perturbation theory with a field and Allen–Feldman sums in our DFT code (100 atoms): 241 s on 16 vCPUs (AMD EPYC)."]}